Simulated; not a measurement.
{"material": "amorphous Y₀.₆Si₀.₄O₁.₇ on GaN", "family": "amorphous insulators on GaN and silicon carbide", "design": {"channel": "GaN", "host": "Y", "guest": "Si", "share": 0.4, "nitrogen": 0}, "what": "one periodic stack of amorphous Y₀.₆Si₀.₄O₁.₇ and GaN(0001), with two interfaces", "formula": "Ga120Y24H18N120O77Si16", "method": "Quenched from the melt with the learned potential PET-MAD, and partly relaxed in r²SCAN with the channel's inner planes held. The barriers use this stack's line-up, HSE06 edges for the channel, and dielectric-dependent PBE0 edges for the vibrating glass. The channel is two mirrored halves, whose backs are capped with hydrogen and face each other across a gap.", "check_against_measurements": {"summary": "Barriers for holes were compared with 18 photoemission values from three groups, mostly of simple oxides on GaN. A change of insulator within one group's values was 0.63 eV off, against 1.03 eV for predicting no change, but among the metal oxides alone it was hardly better than predicting no change. Barriers for electrons failed the same check (1.6 eV off, no better than no change), and oxynitrides, the interface's own dipole and the other properties are unchecked.", "properties": {"barrier for holes": {"bar": "missed, with an error in a change of 0.63 eV, where 0.5 was allowed and predicting no change gives 1.03", "least_change_taken_as_resolved": "0.65 eV"}}, "failed": {"barrier for electrons": "an error in a change of 1.63 eV, against a bar of 0.50 and 1.60 for predicting no change"}}, "known_limit": "Against 12 measured cases on GaN and SiC, ten of this method's conduction edges were within about 0.8 eV, as often high as low. MgO's was about 3 eV too low, and that of an oxide of Al and Ti 1.5 eV too high. So a change in the barrier for electrons between insulators was no better than predicting none.", "caveats": ["By our own rule, a cell is partly crystallised if its cations' strongest Bragg peak is over half a perfect crystal's. Glassy ones have 0.15 to 0.4 of it, and some lie between.", "The hybrid's gaps of these glasses can miss those of real films by about 2 eV either way. Silica's is 9.9 eV against a measured 8.9 (Afanas'ev and Stesmans, 2000), and MgO's barriers on GaN are 2.3 eV for holes and 0.1 for electrons, against a measured 1.2 and 2.8 (Supardan and colleagues, 2019)."], "quench_ps": 13.8, "partly_crystallised": false, "strongest_bragg_peak_of_the_cations": 0.254, "barriers_ev": {"electrons": 2.552, "holes": 1.2}, "r2scan_gap_at_one_k_point_ev": 2.205, "largest_force_left_ev_angstrom": 0.093, "structure_from_learned_potential": {"lattice_angstrom": [[9.567, 5.524, 0.0], [-9.567, 5.524, 0.0], [0.0, 0.0, 45.552]], "sites_fractional": [["Ga", 0.0001, 0.4959, 0.6204], ["Ga", 0.1675, 0.8279, 0.617], ["Ga", 0.0012, 0.9979, 0.6114], ["Ga", 0.1654, 0.3296, 0.6137], ["Ga", 0.3318, 0.6624, 0.6125], ["Ga", 0.3339, 0.168, 0.6183], ["Ga", 0.4958, 0.4939, 0.6137], ["Ga", 0.6716, 0.8291, 0.6163], ["Ga", 0.4967, 0.9912, 0.6154], ["Ga", 0.6682, 0.3198, 0.6163], ["Ga", 0.8269, 0.6583, 0.6177], ["Ga", 0.8357, 0.1628, 0.6145], ["N", 0.1624, 0.6627, 0.6018], ["N", 0.3318, 0.9989, 0.6035], ["N", 0.172, 0.1667, 0.6005], ["N", 0.3288, 0.4961, 0.5999], ["N", 0.5032, 0.8284, 0.6018], ["N", 0.5029, 0.3268, 0.6026], ["N", 0.6644, 0.6604, 0.6016], ["N", 0.8333, 0.9959, 0.6002], ["N", 0.6644, 0.1524, 0.6008], ["N", 0.833, 0.4951, 0.6036], ["N", 0.9989, 0.8258, 0.6034], ["N", 0.9984, 0.3323, 0.6017], ["Ga", 0.1646, 0.6655, 0.5592], ["Ga", 0.3329, 0.0003, 0.5596], ["Ga", 0.1687, 0.1677, 0.5582], ["Ga", 0.3327, 0.4995, 0.5578], ["Ga", 0.5014, 0.8333, 0.5588], ["Ga", 0.5005, 0.3317, 0.5594], ["Ga", 0.6669, 0.6662, 0.5589], ["Ga", 0.8324, 0.9996, 0.5581], ["Ga", 0.6664, 0.1648, 0.5585], ["Ga", 0.8339, 0.4995, 0.5603], ["Ga", 0.9998, 0.8309, 0.5593], ["Ga", 0.9995, 0.3342, 0.5591], ["N", 0.0, 0.5, 0.5449], ["N", 0.1667, 0.8333, 0.5449], ["N", 0.0, 0.0, 0.5449], ["N", 0.1667, 0.3333, 0.5449], ["N", 0.3333, 0.6667, 0.5449], ["N", 0.3333, 0.1667, 0.5449], ["N", 0.5, 0.5, 0.5449], ["N", 0.6667, 0.8333, 0.5449], ["N", 0.5, 0.0, 0.5449], ["N", 0.6667, 0.3333, 0.5449], ["N", 0.8333, 0.6667, 0.5449], ["N", 0.8333, 0.1667, 0.5449], ["Ga", 0.0, 0.5, 0.5019], ["Ga", 0.1667, 0.8333, 0.5019], ["Ga", 0.0, 0.0, 0.5019], ["Ga", 0.1667, 0.3333, 0.5019], ["Ga", 0.3333, 0.6667, 0.5019], ["Ga", 0.3333, 0.1667, 0.5019], ["Ga", 0.5, 0.5, 0.5019], ["Ga", 0.6667, 0.8333, 0.5019], ["Ga", 0.5, 0.0, 0.5019], ["Ga", 0.6667, 0.3333, 0.5019], ["Ga", 0.8333, 0.6667, 0.5019], ["Ga", 0.8333, 0.1667, 0.5019], ["N", 0.1667, 0.6667, 0.4879], ["N", 0.3333, 1.0, 0.4879], ["N", 0.1667, 0.1667, 0.4879], ["N", 0.3333, 0.5, 0.4879], ["N", 0.5, 0.8333, 0.4879], ["N", 0.5, 0.3333, 0.4879], ["N", 0.6667, 0.6667, 0.4879], ["N", 0.8333, 1.0, 0.4879], ["N", 0.6667, 0.1667, 0.4879], ["N", 0.8333, 0.5, 0.4879], ["N", 0.0, 0.8333, 0.4879], ["N", 1.0, 0.3333, 0.4879], ["Ga", 0.1667, 0.6667, 0.4449], ["Ga", 0.3333, 1.0, 0.4449], ["Ga", 0.1667, 0.1667, 0.4449], ["Ga", 0.3333, 0.5, 0.4449], ["Ga", 0.5, 0.8333, 0.4449], ["Ga", 0.5, 0.3333, 0.4449], ["Ga", 0.6667, 0.6667, 0.4449], ["Ga", 0.8333, 1.0, 0.4449], ["Ga", 0.6667, 0.1667, 0.4449], ["Ga", 0.8333, 0.5, 0.4449], ["Ga", 0.0, 0.8333, 0.4449], ["Ga", 1.0, 0.3333, 0.4449], ["N", 0.0, 0.5, 0.4309], ["N", 0.1667, 0.8333, 0.4309], ["N", 0.0, 0.0, 0.4309], ["N", 0.1667, 0.3333, 0.4309], ["N", 0.3333, 0.6667, 0.4309], ["N", 0.3333, 0.1667, 0.4309], ["N", 0.5, 0.5, 0.4309], ["N", 0.6667, 0.8333, 0.4309], ["N", 0.5, 0.0, 0.4309], ["N", 0.6667, 0.3333, 0.4309], ["N", 0.8333, 0.6667, 0.4309], ["N", 0.8333, 0.1667, 0.4309], ["Ga", 0.0, 0.5, 0.3879], ["Ga", 0.1667, 0.8333, 0.3879], ["Ga", 0.0, 0.0, 0.3879], ["Ga", 0.1667, 0.3333, 0.3879], ["Ga", 0.3333, 0.6667, 0.3879], ["Ga", 0.3333, 0.1667, 0.3879], ["Ga", 0.5, 0.5, 0.3879], ["Ga", 0.6667, 0.8333, 0.3879], ["Ga", 0.5, 0.0, 0.3879], ["Ga", 0.6667, 0.3333, 0.3879], ["Ga", 0.8333, 0.6667, 0.3879], ["Ga", 0.8333, 0.1667, 0.3879], ["N", 0.1667, 0.6667, 0.3738], ["N", 0.3333, 1.0, 0.3738], ["N", 0.1667, 0.1667, 0.3738], ["N", 0.3333, 0.5, 0.3738], ["N", 0.5, 0.8333, 0.3738], ["N", 0.5, 0.3333, 0.3738], ["N", 0.6667, 0.6667, 0.3738], ["N", 0.8333, 1.0, 0.3738], ["N", 0.6667, 0.1667, 0.3738], ["N", 0.8333, 0.5, 0.3738], ["N", 0.0, 0.8333, 0.3738], ["N", 1.0, 0.3333, 0.3738], ["H", 0.3333, 1.0, 0.3514], ["H", 0.1667, 0.1667, 0.3514], ["H", 0.3333, 0.5, 0.3514], ["H", 0.5, 0.8333, 0.3514], ["H", 0.6667, 0.6667, 0.3514], ["H", 0.6667, 0.1667, 0.3514], ["H", 0.8333, 0.5, 0.3514], ["H", 0.0, 0.8333, 0.3514], ["H", 1.0, 0.3333, 0.3514], ["Ga", 0.0035, 0.504, 0.9999], ["Ga", 0.172, 0.84, 0.9967], ["Ga", 0.0018, 0.0039, 0.9976], ["Ga", 0.1726, 0.3433, 0.9971], ["Ga", 0.3342, 0.667, 0.0088], ["Ga", 0.3381, 0.1723, 0.998], ["Ga", 0.5024, 0.5019, 0.0053], ["Ga", 0.6676, 0.8354, 0.0019], ["Ga", 0.5034, 0.0043, 0.9986], ["Ga", 0.6727, 0.3418, 0.9991], ["Ga", 0.8336, 0.6729, 0.0018], ["Ga", 0.8427, 0.1797, 0.9982], ["N", 0.1697, 0.6734, 0.014], ["N", 0.337, 0.0052, 0.0132], ["N", 0.1695, 0.1729, 0.0118], ["N", 0.3347, 0.5016, 0.0165], ["N", 0.5014, 0.8369, 0.0144], ["N", 0.503, 0.3342, 0.0147], ["N", 0.6694, 0.6723, 0.0167], ["N", 0.8346, 0.005, 0.0129], ["N", 0.6713, 0.1719, 0.0129], ["N", 0.8375, 0.507, 0.0142], ["N", 0.0046, 0.8383, 0.013], ["N", 0.008, 0.341, 0.0143], ["Ga", 0.1645, 0.6678, 0.0575], ["Ga", 0.3336, 0.0007, 0.056], ["Ga", 0.1674, 0.1678, 0.0555], ["Ga", 0.3321, 0.4977, 0.0589], ["Ga", 0.502, 0.8359, 0.0581], ["Ga", 0.5002, 0.3313, 0.0572], ["Ga", 0.6679, 0.6678, 0.0586], ["Ga", 0.8349, 0.002, 0.0563], ["Ga", 0.668, 0.1677, 0.056], ["Ga", 0.8333, 0.5002, 0.0569], ["Ga", 0.0015, 0.8348, 0.0562], ["Ga", 0.0013, 0.334, 0.0566], ["N", 0.0, 0.5, 0.0711], ["N", 0.1667, 0.8333, 0.0711], ["N", 0.0, 0.0, 0.0711], ["N", 0.1667, 0.3333, 0.0711], ["N", 0.3333, 0.6667, 0.0711], ["N", 0.3333, 0.1667, 0.0711], ["N", 0.5, 0.5, 0.0711], ["N", 0.6667, 0.8333, 0.0711], ["N", 0.5, 0.0, 0.0711], ["N", 0.6667, 0.3333, 0.0711], ["N", 0.8333, 0.6667, 0.0711], ["N", 0.8333, 0.1667, 0.0711], ["Ga", 0.0, 0.5, 0.114], ["Ga", 0.1667, 0.8333, 0.114], ["Ga", 0.0, 0.0, 0.114], ["Ga", 0.1667, 0.3333, 0.114], ["Ga", 0.3333, 0.6667, 0.114], ["Ga", 0.3333, 0.1667, 0.114], ["Ga", 0.5, 0.5, 0.114], ["Ga", 0.6667, 0.8333, 0.114], ["Ga", 0.5, 0.0, 0.114], ["Ga", 0.6667, 0.3333, 0.114], ["Ga", 0.8333, 0.6667, 0.114], ["Ga", 0.8333, 0.1667, 0.114], ["N", 0.1667, 0.6667, 0.1281], ["N", 0.3333, 1.0, 0.1281], ["N", 0.1667, 0.1667, 0.1281], ["N", 0.3333, 0.5, 0.1281], ["N", 0.5, 0.8333, 0.1281], ["N", 0.5, 0.3333, 0.1281], ["N", 0.6667, 0.6667, 0.1281], ["N", 0.8333, 1.0, 0.1281], ["N", 0.6667, 0.1667, 0.1281], ["N", 0.8333, 0.5, 0.1281], ["N", 0.0, 0.8333, 0.1281], ["N", 1.0, 0.3333, 0.1281], ["Ga", 0.1667, 0.6667, 0.171], ["Ga", 0.3333, 1.0, 0.171], ["Ga", 0.1667, 0.1667, 0.171], ["Ga", 0.3333, 0.5, 0.171], ["Ga", 0.5, 0.8333, 0.171], ["Ga", 0.5, 0.3333, 0.171], ["Ga", 0.6667, 0.6667, 0.171], ["Ga", 0.8333, 1.0, 0.171], ["Ga", 0.6667, 0.1667, 0.171], ["Ga", 0.8333, 0.5, 0.171], ["Ga", 0.0, 0.8333, 0.171], ["Ga", 1.0, 0.3333, 0.171], ["N", 0.0, 0.5, 0.1851], ["N", 0.1667, 0.8333, 0.1851], ["N", 0.0, 0.0, 0.1851], ["N", 0.1667, 0.3333, 0.1851], ["N", 0.3333, 0.6667, 0.1851], ["N", 0.3333, 0.1667, 0.1851], ["N", 0.5, 0.5, 0.1851], ["N", 0.6667, 0.8333, 0.1851], ["N", 0.5, 0.0, 0.1851], ["N", 0.6667, 0.3333, 0.1851], ["N", 0.8333, 0.6667, 0.1851], ["N", 0.8333, 0.1667, 0.1851], ["Ga", 0.0, 0.5, 0.2281], ["Ga", 0.1667, 0.8333, 0.2281], ["Ga", 0.0, 0.0, 0.2281], ["Ga", 0.1667, 0.3333, 0.2281], ["Ga", 0.3333, 0.6667, 0.2281], ["Ga", 0.3333, 0.1667, 0.2281], ["Ga", 0.5, 0.5, 0.2281], ["Ga", 0.6667, 0.8333, 0.2281], ["Ga", 0.5, 0.0, 0.2281], ["Ga", 0.6667, 0.3333, 0.2281], ["Ga", 0.8333, 0.6667, 0.2281], ["Ga", 0.8333, 0.1667, 0.2281], ["N", 0.1667, 0.6667, 0.2421], ["N", 0.3333, 1.0, 0.2421], ["N", 0.1667, 0.1667, 0.2421], ["N", 0.3333, 0.5, 0.2421], ["N", 0.5, 0.8333, 0.2421], ["N", 0.5, 0.3333, 0.2421], ["N", 0.6667, 0.6667, 0.2421], ["N", 0.8333, 1.0, 0.2421], ["N", 0.6667, 0.1667, 0.2421], ["N", 0.8333, 0.5, 0.2421], ["N", 0.0, 0.8333, 0.2421], ["N", 1.0, 0.3333, 0.2421], ["H", 0.3333, 1.0, 0.2645], ["H", 0.1667, 0.1667, 0.2645], ["H", 0.3333, 0.5, 0.2645], ["H", 0.5, 0.8333, 0.2645], ["H", 0.6667, 0.6667, 0.2645], ["H", 0.6667, 0.1667, 0.2645], ["H", 0.8333, 0.5, 0.2645], ["H", 0.0, 0.8333, 0.2645], ["H", 1.0, 0.3333, 0.2645], ["O", 0.0606, 0.9501, 0.8837], ["O", 0.1794, 0.2127, 0.9137], ["O", 0.3436, 0.769, 0.7034], ["Y", 0.6746, 0.0924, 0.6819], ["Si", 0.8997, 0.8195, 0.8838], ["Y", 0.3516, 0.8142, 0.928], ["O", 0.9356, 0.2073, 0.7561], ["O", 0.3346, 0.3258, 0.7736], ["Y", 0.557, 0.4878, 0.7291], ["O", 0.089, 0.4408, 0.7217], ["O", 0.8239, 0.2891, 0.8562], ["O", 0.9882, 0.6558, 0.8317], ["Si", 0.6613, 0.914, 0.8057], ["Si", 0.2456, 0.5017, 0.8593], ["O", 0.5473, 0.2807, 0.7559], ["O", 0.7749, 0.2688, 0.8029], ["O", 0.5657, 0.3791, 0.6875], ["Y", 0.1626, 0.646, 0.8019], ["O", 0.6012, 0.4914, 0.8587], ["O", 0.9905, 0.9931, 0.9573], ["O", 0.5561, 0.4213, 0.8028], ["O", 0.3405, 0.9758, 0.9039], ["O", 0.2031, 0.8407, 0.6598], ["O", 0.8215, 0.5993, 0.7854], ["Y", 0.1224, 0.7353, 0.8719], ["O", 0.8003, 0.9222, 0.791], ["O", 0.0093, 0.5179, 0.9604], ["Si", 0.6437, 0.659, 0.9499], ["Si", 0.455, 0.2866, 0.7832], ["Si", 0.0096, 0.3785, 0.7517], ["O", 0.3414, 0.3827, 0.7022], ["O", 0.0264, 0.1291, 0.7012], ["O", 0.3165, 0.6727, 0.6528], ["Y", 0.5931, 0.7138, 0.8748], ["O", 0.4916, 0.3081, 0.9028], ["O", 0.8807, 0.2018, 0.9589], ["Y", 0.3765, 0.3946, 0.9268], ["Y", 0.6907, 0.186, 0.7569], ["Si", 0.0075, 0.1526, 0.6673], ["O", 0.5913, 0.961, 0.7795], ["O", 0.3541, 0.1872, 0.9571], ["O", 0.6538, 0.8073, 0.9603], ["Y", 0.4508, 0.567, 0.7987], ["Y", 0.481, 0.7903, 0.7435], ["Si", 0.878, 0.5683, 0.7553], ["O", 0.1058, 0.4377, 0.7808], ["O", 0.3779, 0.5394, 0.8805], ["O", 0.1888, 0.8788, 0.7873], ["O", 0.7899, 0.6677, 0.9609], ["O", 0.9193, 0.6911, 0.8959], ["O", 0.3253, 0.1844, 0.6605], ["O", 0.6251, 0.6654, 0.6997], ["O", 0.9014, 0.166, 0.8982], ["Y", 0.127, 0.9741, 0.6869], ["Y", 0.799, 0.4425, 0.6844], ["O", 0.575, 0.7658, 0.8234], ["O", 0.1307, 0.3042, 0.6548], ["Y", 0.0635, 0.3967, 0.9271], ["O", 0.2081, 0.9443, 0.7271], ["O", 0.8951, 0.8534, 0.6983], ["O", 0.8671, 0.3856, 0.9079], ["O", 0.5081, 0.9909, 0.9585], ["Y", 0.4895, 0.011, 0.8656], ["Y", 0.8214, 0.0115, 0.9357], ["O", 0.0262, 0.0306, 0.651], ["Si", 0.1141, 0.862, 0.7544], ["Y", 0.1087, 0.1758, 0.8696], ["Y", 0.8652, 0.5444, 0.9345], ["Si", 0.4161, 0.3468, 0.6751], ["O", 0.5106, 0.5269, 0.9658], ["O", 0.3854, 0.1348, 0.7993], ["O", 0.121, 0.0367, 0.8179], ["O", 0.7893, 0.5536, 0.7265], ["Y", 0.7393, 0.4466, 0.8293], ["Y", 0.2174, 0.4885, 0.6849], ["O", 0.799, 0.857, 0.9026], ["O", 0.8622, 0.142, 0.6558], ["O", 0.1147, 0.3834, 0.8773], ["O", 0.676, 0.9804, 0.7229], ["Si", 0.2494, 0.0049, 0.8137], ["O", 0.6911, 0.0321, 0.8326], ["O", 0.8247, 0.787, 0.8516], ["O", 0.5424, 0.6423, 0.7565], ["O", 0.741, 0.2567, 0.7118], ["O", 0.7145, 0.8384, 0.6553], ["O", 0.2577, 0.4337, 0.8272], ["O", 0.2171, 0.4056, 0.9589], ["O", 0.9622, 0.1888, 0.8277], ["Si", 0.8112, 0.2413, 0.8906], ["O", 0.4972, 0.8414, 0.8897], ["O", 0.0061, 0.4942, 0.6604], ["O", 0.8881, 0.4239, 0.7568], ["O", 0.6513, 0.1347, 0.8994], ["O", 0.8044, 0.6506, 0.6586], ["Si", 0.3325, 0.8107, 0.6701], ["O", 0.9946, 0.9026, 0.7604], ["Y", 0.5371, 0.1807, 0.934], ["Y", 0.1298, 0.2594, 0.7961], ["Si", 0.7556, 0.7496, 0.6784], ["O", 0.6841, 0.3612, 0.959], ["O", 0.5598, 0.2422, 0.8515], ["Si", 0.488, 0.326, 0.8668], ["O", 0.6917, 0.2711, 0.6531], ["O", 0.1632, 0.6368, 0.9094], ["O", 0.35, 0.6922, 0.7813], ["O", 0.2834, 0.9263, 0.8396], ["O", 0.1886, 0.8526, 0.957], ["O", 0.4734, 0.9513, 0.6572], ["O", 0.4286, 0.46, 0.6507], ["Si", 0.8205, 0.1967, 0.8281], ["Y", 0.1723, 0.0182, 0.9302], ["O", 0.3255, 0.2577, 0.8574], ["Y", 0.8702, 0.9867, 0.7367], ["Y", 0.9183, 0.8156, 0.8083], ["O", 0.0456, 0.69, 0.7522], ["O", 0.5958, 0.6088, 0.917], ["O", 0.2272, 0.6324, 0.8475]]}, "structure_after_r2scan": {"lattice_angstrom": [[9.567, 5.524, 0.0], [-9.567, 5.524, 0.0], [0.0, 0.0, 45.552]], "sites_fractional": [["Ga", 0.9982, 0.4965, 0.6202], ["Ga", 0.1655, 0.8287, 0.617], ["Ga", 0.9995, 0.9987, 0.6118], ["Ga", 0.1636, 0.3302, 0.614], ["Ga", 0.3303, 0.6628, 0.6129], ["Ga", 0.332, 0.1687, 0.6185], ["Ga", 0.494, 0.4945, 0.6139], ["Ga", 0.6701, 0.8295, 0.6164], ["Ga", 0.4948, 0.9919, 0.6155], ["Ga", 0.6658, 0.3202, 0.6164], ["Ga", 0.8247, 0.6585, 0.6178], ["Ga", 0.8334, 0.1631, 0.6144], ["N", 0.1615, 0.6639, 0.6018], ["N", 0.3303, 0.9997, 0.6035], ["N", 0.1703, 0.1673, 0.6007], ["N", 0.3269, 0.4966, 0.6], ["N", 0.5016, 0.8292, 0.6019], ["N", 0.5008, 0.3273, 0.6026], ["N", 0.6626, 0.6608, 0.6016], ["N", 0.8319, 0.9965, 0.6002], ["N", 0.6628, 0.153, 0.6009], ["N", 0.831, 0.4954, 0.6036], ["N", 0.9971, 0.8266, 0.6035], ["N", 0.9967, 0.3323, 0.6017], ["Ga", 0.1645, 0.6656, 0.5592], ["Ga", 0.3328, 0.0007, 0.5597], ["Ga", 0.1686, 0.1679, 0.5584], ["Ga", 0.3323, 0.4995, 0.5579], ["Ga", 0.5012, 0.8334, 0.559], ["Ga", 0.5002, 0.3318, 0.5595], ["Ga", 0.6667, 0.6663, 0.559], ["Ga", 0.8323, 0.9997, 0.5582], ["Ga", 0.6662, 0.1649, 0.5586], ["Ga", 0.8337, 0.4996, 0.5603], ["Ga", 0.9995, 0.8311, 0.5594], ["Ga", 0.9995, 0.3343, 0.5591], ["N", 0.0, 0.5, 0.5449], ["N", 0.1667, 0.8333, 0.5449], ["N", 0.0, 0.0, 0.5449], ["N", 0.1667, 0.3333, 0.5449], ["N", 0.3333, 0.6667, 0.5449], ["N", 0.3333, 0.1667, 0.5449], ["N", 0.5, 0.5, 0.5449], ["N", 0.6667, 0.8333, 0.5449], ["N", 0.5, 0.0, 0.5449], ["N", 0.6667, 0.3333, 0.5449], ["N", 0.8333, 0.6667, 0.5449], ["N", 0.8333, 0.1667, 0.5449], ["Ga", 0.0, 0.5, 0.5019], ["Ga", 0.1667, 0.8333, 0.5019], ["Ga", 0.0, 0.0, 0.5019], ["Ga", 0.1667, 0.3333, 0.5019], ["Ga", 0.3333, 0.6667, 0.5019], ["Ga", 0.3333, 0.1667, 0.5019], ["Ga", 0.5, 0.5, 0.5019], ["Ga", 0.6667, 0.8333, 0.5019], ["Ga", 0.5, 0.0, 0.5019], ["Ga", 0.6667, 0.3333, 0.5019], ["Ga", 0.8333, 0.6667, 0.5019], ["Ga", 0.8333, 0.1667, 0.5019], ["N", 0.1667, 0.6667, 0.4879], ["N", 0.3333, 1.0, 0.4879], ["N", 0.1667, 0.1667, 0.4879], ["N", 0.3333, 0.5, 0.4879], ["N", 0.5, 0.8333, 0.4879], ["N", 0.5, 0.3333, 0.4879], ["N", 0.6667, 0.6667, 0.4879], ["N", 0.8333, 1.0, 0.4879], ["N", 0.6667, 0.1667, 0.4879], ["N", 0.8333, 0.5, 0.4879], ["N", 0.0, 0.8333, 0.4879], ["N", 1.0, 0.3333, 0.4879], ["Ga", 0.1667, 0.6667, 0.4449], ["Ga", 0.3333, 1.0, 0.4449], ["Ga", 0.1667, 0.1667, 0.4449], ["Ga", 0.3333, 0.5, 0.4449], ["Ga", 0.5, 0.8333, 0.4449], ["Ga", 0.5, 0.3333, 0.4449], ["Ga", 0.6667, 0.6667, 0.4449], ["Ga", 0.8333, 1.0, 0.4449], ["Ga", 0.6667, 0.1667, 0.4449], ["Ga", 0.8333, 0.5, 0.4449], ["Ga", 0.0, 0.8333, 0.4449], ["Ga", 1.0, 0.3333, 0.4449], ["N", 0.0, 0.5, 0.4309], ["N", 0.1667, 0.8333, 0.4309], ["N", 0.0, 0.0, 0.4309], ["N", 0.1667, 0.3333, 0.4309], ["N", 0.3333, 0.6667, 0.4309], ["N", 0.3333, 0.1667, 0.4309], ["N", 0.5, 0.5, 0.4309], ["N", 0.6667, 0.8333, 0.4309], ["N", 0.5, 0.0, 0.4309], ["N", 0.6667, 0.3333, 0.4309], ["N", 0.8333, 0.6667, 0.4309], ["N", 0.8333, 0.1667, 0.4309], ["Ga", 0.0, 0.5, 0.3879], ["Ga", 0.1667, 0.8333, 0.3879], ["Ga", 0.0, 0.0, 0.3879], ["Ga", 0.1667, 0.3333, 0.3879], ["Ga", 0.3333, 0.6667, 0.3879], ["Ga", 0.3333, 0.1667, 0.3879], ["Ga", 0.5, 0.5, 0.3879], ["Ga", 0.6667, 0.8333, 0.3879], ["Ga", 0.5, 0.0, 0.3879], ["Ga", 0.6667, 0.3333, 0.3879], ["Ga", 0.8333, 0.6667, 0.3879], ["Ga", 0.8333, 0.1667, 0.3879], ["N", 0.1667, 0.6667, 0.3738], ["N", 0.3333, 1.0, 0.3738], ["N", 0.1667, 0.1667, 0.3738], ["N", 0.3333, 0.5, 0.3738], ["N", 0.5, 0.8333, 0.3738], ["N", 0.5, 0.3333, 0.3738], ["N", 0.6667, 0.6667, 0.3738], ["N", 0.8333, 1.0, 0.3738], ["N", 0.6667, 0.1667, 0.3738], ["N", 0.8333, 0.5, 0.3738], ["N", 0.0, 0.8333, 0.3738], ["N", 1.0, 0.3333, 0.3738], ["H", 0.3333, 1.0, 0.3514], ["H", 0.1667, 0.1667, 0.3514], ["H", 0.3333, 0.5, 0.3514], ["H", 0.5, 0.8333, 0.3514], ["H", 0.6667, 0.6667, 0.3514], ["H", 0.6667, 0.1667, 0.3514], ["H", 0.8333, 0.5, 0.3514], ["H", 0.0, 0.8333, 0.3514], ["H", 1.0, 0.3333, 0.3514], ["Ga", 0.0041, 0.5025, 0.9998], ["Ga", 0.1689, 0.8408, 0.9971], ["Ga", 0.9987, 0.0027, 0.9975], ["Ga", 0.1728, 0.3431, 0.9981], ["Ga", 0.3333, 0.6663, 0.0082], ["Ga", 0.3365, 0.1724, 0.9982], ["Ga", 0.5022, 0.5003, 0.0049], ["Ga", 0.666, 0.8323, 0.0022], ["Ga", 0.5014, 0.0039, 0.9985], ["Ga", 0.6737, 0.3419, 0.9988], ["Ga", 0.8323, 0.6707, 0.0003], ["Ga", 0.8405, 0.1774, 0.9992], ["N", 0.1696, 0.6742, 0.014], ["N", 0.3352, 0.0048, 0.0132], ["N", 0.1674, 0.1711, 0.0121], ["N", 0.3361, 0.5023, 0.0166], ["N", 0.5009, 0.8365, 0.0143], ["N", 0.5027, 0.3331, 0.0148], ["N", 0.6695, 0.6701, 0.0163], ["N", 0.8325, 0.003, 0.0132], ["N", 0.6697, 0.1706, 0.0132], ["N", 0.839, 0.5077, 0.014], ["N", 0.0008, 0.8371, 0.0129], ["N", 0.0069, 0.3392, 0.0147], ["Ga", 0.1646, 0.6679, 0.0573], ["Ga", 0.3334, 0.0008, 0.0559], ["Ga", 0.1668, 0.1672, 0.0556], ["Ga", 0.3325, 0.4981, 0.0588], ["Ga", 0.5017, 0.836, 0.0578], ["Ga", 0.5002, 0.3312, 0.0571], ["Ga", 0.6682, 0.6675, 0.0582], ["Ga", 0.8346, 0.0016, 0.0563], ["Ga", 0.6673, 0.1675, 0.056], ["Ga", 0.8336, 0.5007, 0.0566], ["Ga", 0.0003, 0.8342, 0.056], ["Ga", 0.001, 0.3338, 0.0568], ["N", 0.0, 0.5, 0.0711], ["N", 0.1667, 0.8333, 0.0711], ["N", 0.0, 0.0, 0.0711], ["N", 0.1667, 0.3333, 0.0711], ["N", 0.3333, 0.6667, 0.0711], ["N", 0.3333, 0.1667, 0.0711], ["N", 0.5, 0.5, 0.0711], ["N", 0.6667, 0.8333, 0.0711], ["N", 0.5, 0.0, 0.0711], ["N", 0.6667, 0.3333, 0.0711], ["N", 0.8333, 0.6667, 0.0711], ["N", 0.8333, 0.1667, 0.0711], ["Ga", 0.0, 0.5, 0.114], ["Ga", 0.1667, 0.8333, 0.114], ["Ga", 0.0, 0.0, 0.114], ["Ga", 0.1667, 0.3333, 0.114], ["Ga", 0.3333, 0.6667, 0.114], ["Ga", 0.3333, 0.1667, 0.114], ["Ga", 0.5, 0.5, 0.114], ["Ga", 0.6667, 0.8333, 0.114], ["Ga", 0.5, 0.0, 0.114], ["Ga", 0.6667, 0.3333, 0.114], ["Ga", 0.8333, 0.6667, 0.114], ["Ga", 0.8333, 0.1667, 0.114], ["N", 0.1667, 0.6667, 0.1281], ["N", 0.3333, 1.0, 0.1281], ["N", 0.1667, 0.1667, 0.1281], ["N", 0.3333, 0.5, 0.1281], ["N", 0.5, 0.8333, 0.1281], ["N", 0.5, 0.3333, 0.1281], ["N", 0.6667, 0.6667, 0.1281], ["N", 0.8333, 1.0, 0.1281], ["N", 0.6667, 0.1667, 0.1281], ["N", 0.8333, 0.5, 0.1281], ["N", 0.0, 0.8333, 0.1281], ["N", 1.0, 0.3333, 0.1281], ["Ga", 0.1667, 0.6667, 0.171], ["Ga", 0.3333, 1.0, 0.171], ["Ga", 0.1667, 0.1667, 0.171], ["Ga", 0.3333, 0.5, 0.171], ["Ga", 0.5, 0.8333, 0.171], ["Ga", 0.5, 0.3333, 0.171], ["Ga", 0.6667, 0.6667, 0.171], ["Ga", 0.8333, 1.0, 0.171], ["Ga", 0.6667, 0.1667, 0.171], ["Ga", 0.8333, 0.5, 0.171], ["Ga", 0.0, 0.8333, 0.171], ["Ga", 1.0, 0.3333, 0.171], ["N", 0.0, 0.5, 0.1851], ["N", 0.1667, 0.8333, 0.1851], ["N", 0.0, 0.0, 0.1851], ["N", 0.1667, 0.3333, 0.1851], ["N", 0.3333, 0.6667, 0.1851], ["N", 0.3333, 0.1667, 0.1851], ["N", 0.5, 0.5, 0.1851], ["N", 0.6667, 0.8333, 0.1851], ["N", 0.5, 0.0, 0.1851], ["N", 0.6667, 0.3333, 0.1851], ["N", 0.8333, 0.6667, 0.1851], ["N", 0.8333, 0.1667, 0.1851], ["Ga", 0.0, 0.5, 0.2281], ["Ga", 0.1667, 0.8333, 0.2281], ["Ga", 0.0, 0.0, 0.2281], ["Ga", 0.1667, 0.3333, 0.2281], ["Ga", 0.3333, 0.6667, 0.2281], ["Ga", 0.3333, 0.1667, 0.2281], ["Ga", 0.5, 0.5, 0.2281], ["Ga", 0.6667, 0.8333, 0.2281], ["Ga", 0.5, 0.0, 0.2281], ["Ga", 0.6667, 0.3333, 0.2281], ["Ga", 0.8333, 0.6667, 0.2281], ["Ga", 0.8333, 0.1667, 0.2281], ["N", 0.1667, 0.6667, 0.2421], ["N", 0.3333, 1.0, 0.2421], ["N", 0.1667, 0.1667, 0.2421], ["N", 0.3333, 0.5, 0.2421], ["N", 0.5, 0.8333, 0.2421], ["N", 0.5, 0.3333, 0.2421], ["N", 0.6667, 0.6667, 0.2421], ["N", 0.8333, 1.0, 0.2421], ["N", 0.6667, 0.1667, 0.2421], ["N", 0.8333, 0.5, 0.2421], ["N", 0.0, 0.8333, 0.2421], ["N", 1.0, 0.3333, 0.2421], ["H", 0.3333, 1.0, 0.2645], ["H", 0.1667, 0.1667, 0.2645], ["H", 0.3333, 0.5, 0.2645], ["H", 0.5, 0.8333, 0.2645], ["H", 0.6667, 0.6667, 0.2645], ["H", 0.6667, 0.1667, 0.2645], ["H", 0.8333, 0.5, 0.2645], ["H", 0.0, 0.8333, 0.2645], ["H", 1.0, 0.3333, 0.2645], ["O", 0.0442, 0.9565, 0.8841], ["O", 0.1605, 0.2198, 0.9151], ["O", 0.3329, 0.7699, 0.7035], ["Y", 0.6676, 0.0915, 0.6826], ["Si", 0.8834, 0.8252, 0.8826], ["Y", 0.3311, 0.8192, 0.9272], ["O", 0.921, 0.2039, 0.7562], ["O", 0.3101, 0.3153, 0.7739], ["Y", 0.5505, 0.4901, 0.7293], ["O", 0.0693, 0.4369, 0.7208], ["O", 0.809, 0.2856, 0.8566], ["O", 0.9662, 0.6577, 0.8292], ["Si", 0.6421, 0.9101, 0.8054], ["Si", 0.2224, 0.4983, 0.8593], ["O", 0.5304, 0.2795, 0.7558], ["O", 0.7567, 0.2638, 0.8031], ["O", 0.5578, 0.3783, 0.6882], ["Y", 0.1402, 0.6401, 0.8007], ["O", 0.5852, 0.4922, 0.8582], ["O", 0.9805, 0.9919, 0.9573], ["O", 0.5349, 0.4199, 0.8023], ["O", 0.3313, 0.9885, 0.9045], ["O", 0.1976, 0.8414, 0.6597], ["O", 0.798, 0.5946, 0.7834], ["Y", 0.1034, 0.745, 0.8688], ["O", 0.7799, 0.9196, 0.7896], ["O", 0.0238, 0.5105, 0.9607], ["Si", 0.6423, 0.6533, 0.9488], ["Si", 0.4354, 0.2836, 0.7828], ["Si", 0.9942, 0.3746, 0.7513], ["O", 0.3334, 0.3838, 0.7019], ["O", 0.0134, 0.1302, 0.7015], ["O", 0.3112, 0.6722, 0.6531], ["Y", 0.5735, 0.7158, 0.8742], ["O", 0.4845, 0.3126, 0.9034], ["O", 0.8746, 0.1931, 0.9598], ["Y", 0.3696, 0.3995, 0.9265], ["Y", 0.6718, 0.1819, 0.7574], ["Si", 0.0005, 0.1534, 0.6674], ["O", 0.5704, 0.9585, 0.7799], ["O", 0.3458, 0.187, 0.9574], ["O", 0.6512, 0.7997, 0.9611], ["Y", 0.4222, 0.5585, 0.7984], ["Y", 0.4647, 0.789, 0.7441], ["Si", 0.8643, 0.5654, 0.7548], ["O", 0.0944, 0.4346, 0.7798], ["O", 0.3591, 0.5444, 0.8797], ["O", 0.1763, 0.8785, 0.7872], ["O", 0.7915, 0.6632, 0.9588], ["O", 0.9008, 0.6939, 0.8929], ["O", 0.3199, 0.1849, 0.6605], ["O", 0.6249, 0.6698, 0.7005], ["O", 0.8842, 0.1586, 0.8988], ["Y", 0.1224, 0.9745, 0.6871], ["Y", 0.7925, 0.4405, 0.6844], ["O", 0.5555, 0.7598, 0.8223], ["O", 0.1253, 0.3048, 0.655], ["Y", 0.044, 0.3567, 0.9298], ["O", 0.1983, 0.9416, 0.7275], ["O", 0.8933, 0.8537, 0.6978], ["O", 0.8652, 0.3837, 0.9095], ["O", 0.4977, 0.9894, 0.9584], ["Y", 0.4744, 0.0162, 0.866], ["Y", 0.8037, 0.0009, 0.9361], ["O", 0.0213, 0.0323, 0.6513], ["Si", 0.1014, 0.8603, 0.7545], ["Y", 0.095, 0.1806, 0.8693], ["Y", 0.9117, 0.5738, 0.932], ["Si", 0.4098, 0.3474, 0.6753], ["O", 0.5137, 0.5188, 0.9654], ["O", 0.3725, 0.1337, 0.7996], ["O", 0.1043, 0.0358, 0.8169], ["O", 0.7825, 0.5531, 0.7252], ["Y", 0.7196, 0.4467, 0.8282], ["Y", 0.2061, 0.4879, 0.6854], ["O", 0.7794, 0.8545, 0.9021], ["O", 0.8554, 0.1428, 0.6557], ["O", 0.0966, 0.3832, 0.8789], ["O", 0.6622, 0.9782, 0.7235], ["Si", 0.2336, 0.005, 0.8132], ["O", 0.6729, 0.0267, 0.8327], ["O", 0.8115, 0.7995, 0.8503], ["O", 0.5153, 0.6325, 0.7561], ["O", 0.7301, 0.2548, 0.7123], ["O", 0.7114, 0.8385, 0.6554], ["O", 0.2313, 0.4217, 0.8281], ["O", 0.2187, 0.4057, 0.9603], ["O", 0.9435, 0.1838, 0.828], ["Si", 0.8004, 0.2416, 0.8911], ["O", 0.4752, 0.8418, 0.8893], ["O", 0.001, 0.4939, 0.6601], ["O", 0.8744, 0.4215, 0.7576], ["O", 0.6394, 0.1373, 0.8997], ["O", 0.7981, 0.6484, 0.6585], ["Si", 0.3263, 0.8105, 0.6701], ["O", 0.9811, 0.9004, 0.7599], ["Y", 0.5349, 0.1898, 0.9347], ["Y", 0.1047, 0.248, 0.7952], ["Si", 0.7526, 0.7496, 0.6784], ["O", 0.6895, 0.36, 0.9594], ["O", 0.5466, 0.2443, 0.8514], ["Si", 0.4762, 0.3275, 0.8674], ["O", 0.683, 0.2695, 0.6533], ["O", 0.1288, 0.6628, 0.9093], ["O", 0.3311, 0.6918, 0.7815], ["O", 0.2668, 0.9309, 0.8401], ["O", 0.169, 0.851, 0.9573], ["O", 0.4681, 0.9503, 0.6572], ["O", 0.4263, 0.4609, 0.6507], ["Si", 0.8019, 0.1917, 0.8284], ["Y", 0.1645, 0.0256, 0.9298], ["O", 0.3122, 0.2571, 0.8598], ["Y", 0.8562, 0.9834, 0.7362], ["Y", 0.898, 0.8125, 0.807], ["O", 0.0325, 0.6876, 0.753], ["O", 0.5782, 0.6121, 0.9166], ["O", 0.1986, 0.6249, 0.8468]]}, "definitions": "The barrier for holes is the channel's valence edge less the insulator's, and that for electrons is the insulator's conduction edge less the channel's. By our own rule, the glass's valence edge passes over one filled level for every 20 anions, which in oxides usually puts it 0.2 to 0.7 eV under the highest, and with nitrogen can put it further. Its conduction edge passes over up to as many empty levels that are spread over fewer than ten atoms.", "run_times": ["r²SCAN and HSE06 on the channel's crystal (4 atoms): 11 s on 16 vCPUs (Intel Xeon).", "melt, quench and vibrations of the glass with PET-MAD, 6 runs (108 atoms): 786 to 2,354 s each on 4 vCPUs (AMD EPYC, Intel Xeon).", "r²SCAN relaxation of the glass in the DFT code, 6 runs (108 atoms): 112 to 362 s each on 16 vCPUs (AMD EPYC, Intel Xeon).", "levels of the glass in the DFT code, once with HSE06 and twice with dielectric-dependent PBE0, 6 runs (108 atoms): 221 to 355 s each on 16 vCPUs (AMD EPYC, Intel Xeon).", "melt and quench of the insulator on the channel with PET-MAD, 10 runs (285 atoms): 1,086 to 1,793 s each on 16 vCPUs (AMD EPYC).", "r²SCAN relaxation of the stack in the DFT code, 10 runs (375 atoms): 290 to 603 s each on 16 vCPUs (AMD EPYC, Intel Xeon)."]}